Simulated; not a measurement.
{"formula": "Ti2CrIn", "space_group": "P4/mmm", "property": "plasma frequency and Fermi velocity", "method": {"name": "r²SCAN", "program": "The DFT code and BoltzTraP2 26.3.1", "known_error": "In our tests on 28 metals, its plasma frequencies missed the measured ones by 13% in the median and were mostly too high, most of all in the magnets Fe and FeSn, at 1.7 and 2.6 times the measured."}, "notes": ["BoltzTraP2 interpolated the bands from 162 irreducible k-points. The sums over the Fermi surface are at 300 K, without spin–orbit coupling. The plasma frequency is Drude's, unscreened. All electrons are taken to have one mean free path λ, which isn't calculated. Correlations that make electrons heavier are left out.", "These are the figures of the magnetic order that is given, and can change much with that order.", "The remaining notes are on the crystal's structure and ground state.", "r²SCAN puts the magnetic metals Cr, Fe and Co too low in energy beside many of their compounds, so one that has been made can seem unstable, most of all where that element is among its competing phases.", "r²SCAN can give a metal moments that are too large, or that the real one lacks, and can choose the wrong order."], "structure": {"cell": {"a": 3.188, "c": 6.493}, "sites": [["Ti", "2g", 0, 0, 0.2097], ["Cr", "1c", 0.5, 0.5, 0], ["In", "1d", 0.5, 0.5, 0.5]], "relaxed_in": "r²SCAN", "starting_structure": "a calculated one from the Alexandria database"}, "values": {"plasma_frequency_eV": 2.93, "rms_fermi_velocity_1e5_m_per_s": 4.06, "resistivity_times_mean_free_path_1e-16_ohm_m2": 23.7, "lowest_plasma_frequency_eV": 1.4, "highest_plasma_frequency_eV": 3.45, "resistivity_times_mean_free_path_along_best_axis_1e-16_ohm_m2": 17.1, "resistivity_times_mean_free_path_along_worst_axis_1e-16_ohm_m2": 105}, "ground_state": {"method": "r²SCAN", "program": "dft", "energy_above_hull_meV_per_atom": 35, "magnetic_order": "antiferromagnetic"}, "notes_on_the_results": {"notes": ["The plasma frequency is 3.45 eV in the ab plane and 1.40 along c, with a root mean square of 2.93. On their own k-mesh, these sums have 0.33 states per eV and atom at the Fermi level.", "The resistivity times λ is 17.1 × 10⁻¹⁶ Ω m² in the ab plane and 105 along c, with a harmonic mean of 23.7."]}, "run_times": {"this_property": ["r²SCAN single point with band energies, 3 runs (8 atoms, 1,734 k-points, spin-polarised): from 14 s (bands at 162 k-points) to 26 s (bands at 320 k-points) on 16 vCPUs (AMD EPYC), summing to 59 s.", "BoltzTraP2, band interpolation and Boltzmann transport, 2 runs (8 atoms, 10 bands): 5 s (72 irreducible k-points) and 6 s (162 irreducible k-points) on 4 vCPUs (AMD EPYC).", "Together these used 16 vCPU-minutes."]}}